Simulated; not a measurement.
{"formula": "TaNb2In", "space_group": "P4/mmm", "property": "optical response and colour of a metal", "method": {"name": "r²SCAN", "program": "dft", "known_error": "In our tests on 21 metals, its reflectance near 633 nm missed the measured one by 4 percentage points in the median, but by 19 to 28 in copper, TiN and AuAl₂, and in an earlier test by 38 in VN."}, "notes": ["The spectrum is that of independent particles, without local fields or spin–orbit coupling. The free electrons' damping isn't calculated, but taken as 0.1 eV. The transitions between bands are smeared by 0.1 eV, and their lifetimes, which would smooth peaks and dips, are left out.", "A reflectance is a flat surface's at normal incidence, and the colour is that of its mirror reflection in daylight. They and ε are means over polarisations. The film is free-standing and has that mean ε, and the sunlight is AM1.5G. The sphere is far smaller than the wavelength, and a value for a range is a mean over photon energy.", "The lowest plasmon is taken as the first energy at which ε₁ rises through zero with an ε₂ under 2, or under 5 if that zero is sharp. The strongest peak of energy loss can lie far higher. Over 8 eV ε₁ often grazes zero, so the plasmon can be many eV wide, and another zero could have counted. Its energy hasn't been tested against measurement."], "values": {"unscreened_plasma_energy_of_free_electrons_eV": 3.77, "least_unscreened_plasma_energy_over_polarisations_eV": 2.88, "polarisation_of_plasmon_and_onset": "across c", "lowest_plasmon_eV": 19.52, "interband_onset_eV": null, "reflectance_percent": {"450 nm": 53, "550 nm": 57, "633 nm": 55, "650 nm": 56}, "permittivity_at_633_nm": {"ε1": 3.9, "ε2": 25}, "interband_ε2": {"0.5 eV": 41, "0.75 eV": 34, "1 eV": 34, "1.25 eV": 38, "1.5 eV": 36, "2 eV": 25, "3 eV": 18, "5 eV": 14}, "colour_CIELAB": {"L*": 80, "a*": -2, "b*": 3, "C*": 3}, "sunlight_absorbed_by_an_opaque_piece_percent": 42, "daylight_through_a_10_nm_film_percent": 17, "width_of_hyperbolic_range_eV": 0.0, "absorption_of_a_small_sphere_in_water_um2_per_um3": {"400 to 700 nm": 12, "700 to 1350 nm": 3.7}, "mean_interband_ε2_from_800_to_2500_nm": 36}, "structure": {"cell": {"a": 3.428, "c": 6.401}, "sites": [["Ta", "1a", 0, 0, 0], ["Nb", "2h", 0.5, 0.5, 0.2315], ["In", "1b", 0, 0, 0.5]], "relaxed_in": "r²SCAN", "starting_structure": "a calculated one from the Alexandria database"}, "ground_state": {"method": "r²SCAN", "program": "dft", "energy_above_hull_meV_per_atom": 4, "magnetic_order": "none"}, "notes_on_the_results": {"notes": ["The free electrons' plasma energy is 3.77 eV (4.1 across c and 2.9 along c). The plasmon is given for light polarised across c, where the crystal conducts best. That polarisation's ε₁ first rises through zero at 0.73 eV, but with an ε₂ of 38 that is too damped to count as a plasmon. The lowest zero that is sharp, or has little loss, is the plasmon at 19.52 eV.", "For light polarised across c, the ε₂ of the transitions between bands is already over 1 at 0.3 eV, the lowest energy that is looked at, so no onset is given. A clear window, in which it stays under 1 just above the plasmon, is looked for only where the plasmon lies under 5 eV.", "The absorption of a small sphere of it in water has no strong, clear peak between 0.5 and 5 eV, but rises to 39 μm² per μm³ by 5 eV. The sphere's plasmon needs ε₁ near −3.5 and a small ε₂.", "From 3.12 eV to 4.68 eV, ε₁ is negative for one polarisation and positive for another, and that is the widest of several such stretches. But to count as hyperbolic it has to be larger in size than ε₂ in both, and no such range is 0.05 eV wide. Within that stretch it comes nearest at 4.52 eV, where ε is −1.7 + 14i across c and 2.3 + 19i along c."]}, "run_times": {"this_property": ["r²SCAN single point with independent-particle optics (4 atoms, 810 k-points, 405-point k-mesh for the optics, 65 bands, k·p interpolation between the k-points): 27 s on 4 vCPUs (AMD EPYC)."]}}